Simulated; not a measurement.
{"formula": "LaAlSn", "space_group": "P-6m2", "property": "optical response and colour of a metal", "method": {"name": "r²SCAN", "program": "dft", "known_error": "In our tests on 21 metals, its reflectance near 633 nm missed the measured one by 4 percentage points in the median, but by 19 to 28 in copper, TiN and AuAl₂, and in an earlier test by 38 in VN."}, "notes": ["The spectrum is that of independent particles, without local fields or spin–orbit coupling. The free electrons' damping isn't calculated, but taken as 0.1 eV. The transitions between bands are smeared by 0.1 eV, and their lifetimes, which would smooth peaks and dips, are left out.", "A reflectance is a flat surface's at normal incidence, and the colour is that of its mirror reflection in daylight. They and ε are means over polarisations. The film is free-standing and has that mean ε, and the sunlight is AM1.5G. The sphere is far smaller than the wavelength, and a value for a range is a mean over photon energy. The dip is the lowest clear local minimum from 390 to 750 nm, and its place is only rough.", "r²SCAN misplaces the f levels of La, so the transitions from or to them are unreliable.", "The lowest plasmon is taken as the first energy at which ε₁ rises through zero with an ε₂ under 2, or under 5 if that zero is sharp. The strongest peak of energy loss can lie far higher. Over 8 eV ε₁ often grazes zero, so the plasmon can be many eV wide, and another zero could have counted. Its energy hasn't been tested against measurement."], "structure": {"cell": {"a": 4.583, "c": 4.422}, "sites": [["La", "1a", 0, 0, 0], ["Al", "1d", "1/3", "2/3", 0.5], ["Sn", "1f", "2/3", "1/3", 0.5]], "relaxed_in": "r²SCAN", "starting_structure": "a guess, made by putting other elements into a known structure and scaling its cell"}, "values": {"unscreened_plasma_energy_of_free_electrons_eV": 1.9, "least_unscreened_plasma_energy_over_polarisations_eV": 1.68, "polarisation_of_plasmon_and_onset": "across c", "lowest_plasmon_eV": 12.95, "interband_onset_eV": null, "reflectance_percent": {"450 nm": 44, "550 nm": 44, "633 nm": 51, "650 nm": 53}, "permittivity_at_633_nm": {"ε1": -1.8, "ε2": 14}, "dip_in_reflectance": {"wavelength_nm": 460, "reflectance_percent": 44}, "interband_ε2": {"0.5 eV": 87, "0.75 eV": 49, "1 eV": 35, "1.25 eV": 32, "1.5 eV": 32, "2 eV": 13, "3 eV": 15, "5 eV": 8.1}, "plasmonic_quality_−ε1/ε2_at_633_nm": 0.13, "colour_CIELAB": {"L*": 73, "a*": 3, "b*": 2, "C*": 4}, "sunlight_absorbed_by_an_opaque_piece_percent": 44, "daylight_through_a_10_nm_film_percent": 33, "width_of_hyperbolic_range_eV": 0.0, "absorption_of_a_small_sphere_in_water_um2_per_um3": {"400 to 700 nm": 16, "700 to 1350 nm": 5.0}, "mean_interband_ε2_from_800_to_2500_nm": 43}, "ground_state": {"method": "r²SCAN", "program": "dft", "energy_above_hull_meV_per_atom": 11, "magnetic_order": "none"}, "notes_on_the_results": {"notes": ["The free electrons' plasma energy is 1.90 eV (2.0 across c and 1.7 along c). The plasmon is given for light polarised across c, where the crystal conducts best. That polarisation's ε₁ first rises through zero at 0.12 eV, but with an ε₂ of 188 that is too damped to count as a plasmon. The lowest zero that is sharp, or has little loss, is the plasmon at 12.95 eV.", "Up to 8 eV, the mean ε₂ of the transitions between bands has a local peak of 17 at 3.2 eV. For light polarised across c, the ε₂ of the transitions between bands is already over 1 at 0.3 eV, the lowest energy that is looked at, so no onset is given. A clear window, in which it stays under 1 just above the plasmon, is looked for only where the plasmon lies under 5 eV.", "At 633 nm, depending on the polarisation, it reflects 48% across c and 56% along c, a contrast of 8 points.", "The absorption of a small sphere of it in water has no strong, clear peak between 0.5 and 5 eV, but rises to 65 μm² per μm³ by 5 eV. The sphere's plasmon needs ε₁ near −3.5 and a small ε₂.", "From 0.52 eV to 1.44 eV, ε₁ is negative for one polarisation and positive for another, and that is the widest of several such stretches. But to count as hyperbolic it has to be larger in size than ε₂ in both, and no such range is 0.05 eV wide. Within that stretch it comes nearest at 0.76 eV, where ε is −7.5 + 55i across c and 11 + 37i along c.", "The remaining notes are on the crystal's structure and ground state.", "The crystal lies 11 meV per atom above another structure of this formula, one built by analogy with a form of LaAlGe, in space group I4_1md."]}, "run_times": {"this_property": ["r²SCAN single point with independent-particle optics (3 atoms, 10×10×10 k-mesh, 50 bands, k·p interpolation between the k-points): 30 s on 4 vCPUs (AMD EPYC)."]}}